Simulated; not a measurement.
{"formula": "CdSe", "space_group": "P6_3mc", "property": "electronic permittivity and Born charges", "method": {"name": "HSE06 perturbation theory, with the ions held, on the structure from r²SCAN+rVV10", "program": "dft", "known_error": "In our tests of HSE06 on 19 crystals without moments, the electronic permittivity was typically 2% from the measured one, and at worst 35% too low."}, "notes": ["The structure's stability wasn't tested in HSE06.", "The remaining notes are on the crystal's structure and ground state.", "A crystal with this formula and space group has been made, but this one began from another, predicted structure, and needn't have the same arrangement of atoms."], "caution": "Some of these results are doubtful; see the notes after them.", "values": {"electronic_permittivity": null, "refractive_index": null, "principal_refractive_indices": null, "birefringence": null, "reflectance_below_the_gap": null, "electronic_polarisability_Å3_per_formula_unit": null, "electronic_permittivity_tensor": null, "born_charges_e": null}, "structure": {"cell": {"a": 4.316, "c": 14.088}, "sites": [["Cd", "2a", 0, 0, 0], ["Cd", "2b", "1/3", "2/3", 0.2502], ["Se", "2a", 0, 0, 0.1876], ["Se", "2b", "1/3", "2/3", 0.4379]], "relaxed_in": "r²SCAN+rVV10", "starting_structure": "a calculated one from the Open Quantum Materials Database"}, "ground_state": {"method": "r²SCAN+rVV10", "program": "dft", "energy_above_hull_meV_per_atom": 0, "magnetic_order": "none"}, "notes_on_the_results": {"notes": ["The numbers that follow are only as calculated, and are too unsure to count as results. The response to a field didn't converge with the k-points of our usual mesh, and no finer one was run.", "Electronic permittivity ε∞, with the ions held: 5.81 in the plane of a and b and 6.05 along c, with a mean of 5.89. Well below the gap and above the vibrations, the mean gives a refractive index of 2.426, and the birefringence is 0.051, with the higher index for a field along c.", "Born charges in e, as means over directions: Cd1 +2.21, Cd2 +2.22, Se1 −2.22, Se2 −2.21.", "Where the gap without exact exchange is narrow or closed, as it is here, HSE06's electronic permittivity can be far off.", "The remaining notes are on the crystal's structure and ground state.", "At its size, the gap in r²SCAN+rVV10 is typically 20 to 40% too narrow, by our tests, and can be under half the real one."]}, "run_times": {"this_property": ["HSE06 single point (8 atoms, 50 k-points): 49 s on 16 vCPUs (Intel Xeon).", "HSE06 DFPT permittivity and Born charges with their ground state (8 atoms, 50 k-points): 7.3 min on 16 vCPUs (AMD EPYC).", "Together these used 2.2 vCPU-hours."]}}